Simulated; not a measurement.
{"formula": "Ba8NiIn2", "space_group": "C2/m", "property": "magnetic ground state among collinear orders", "method": {"name": "r²SCAN", "program": "dft", "known_error": "On metals with no moment on V to Ni or in an f shell in our tests, it told rightly whether a magnet has a net moment or is an antiferromagnet in 4 of 7, gave moments to 7 of 18 that have no magnetic order, and made weak magnets' moments several times too large. Its competing phases and elements may have used any of our builds. Put on one zero, their energies agreed within 0.13 meV per atom in nine of ten, but about one magnetic run in fifty ended in another state."}, "notes": ["The moments are spins alone, and a site's is that within a sphere whose radius is about 0.4 of its atom's shortest bond.", "A label such as Ba1 counts that element's sites, in the structure's order."], "caution": "Some of these results are doubtful; see the notes after them.", "values": {"magnetic_order": "antiferromagnetic", "kind_of_order_is_decided_in_this_method": true, "net_moment_μB_per_formula_unit": 0.0, "site_moments_μB": {"Ba1": [0.03, -0.03], "Ba3": [0.04, -0.04], "In": [0.02, -0.02]}, "list_of_orders": [{"order": "spins opposed in all of the In–In pairs at 4.56 Å", "energy_meV_per_magnetic_atom": -6.3}, {"order": "the ground state's order (spins opposed in all of the Ba1–Ba3 pairs at 4.45 Å, none of the Ba3–Ba3 pairs at 4.56 Å and all at 4.58 Å)", "energy_meV_per_magnetic_atom": -3.1}, {"order": "spins opposed in half of the Ba1–In pairs at 3.56 Å and all of the In–In pairs at 4.56 Å", "energy_meV_per_magnetic_atom": -1.9}, {"order": "parallel spins", "energy_meV_per_magnetic_atom": 0}]}, "structure": {"cell": {"a": 26.123, "b": 4.635, "c": 9.227, "beta": 94.82}, "sites": [["Ba", "4i", 0.1019, 0, 0.5385], ["Ba", "4i", 0.1203, 0, 0.0172], ["Ba", "4i", 0.2632, 0, 0.2848], ["Ba", "4i", 0.4882, 0, 0.7785], ["Ni", "2a", 0, 0, 0], ["In", "4i", 0.3408, 0, 0.6911]], "relaxed_in": "r²SCAN", "starting_structure": "a calculated one from the Alexandria database"}, "ground_state": {"method": "r²SCAN", "program": "dft", "energy_above_hull_meV_per_atom": null}, "notes_on_the_results": {"notes": ["By their coarse meshes of k-points, the list's energies can be several meV off.", "Spins are opposed in all of the Ba1–Ba3 pairs at 4.41 Å and in none of the Ba1–Ba1 pairs at 4.63 Å. Each spin is spread over several atoms or lies between them. The spin density's absolute value adds up to 2.73 μB per formula unit, and the moments within atomic spheres, without their signs, to 0.18. The state that counts as parallel spins has a net moment of 1.48 μB per formula unit, though part of that state's own spin density is opposed, so that its absolute value adds up to 3.09. DFT often gives a metal weak moments that the real one lacks, so this one's may not be real.", "This is the lowest state found from 17 collinear starts. The list's distances and energies, per magnetic atom, are from rougher runs with fewer k-points, on the structure relaxed from parallel spins. With the two compared states relaxed and with the full k-points, this state lies 10.5 meV per magnetic atom below parallel spins. Most of the moment lies outside the spheres of the atoms that count as magnetic, so these energies aren't couplings between those atoms' spins. The list leaves out the starts that lost their opposed spins, or that were compared only on other k-points, and some higher states. With the full k-points, the start that is lowest in the list ends 1.9 meV per magnetic atom above this order, before either is relaxed. The atoms that count as magnetic here are half of the Ba.", "Another opposed order of its spins, which wasn't relaxed, may lie as low, and would have somewhat different moments and bands."]}}